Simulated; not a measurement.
{"formula": "Na3HBrCl", "space_group": "P2_1/m", "property": "Bader charges", "method": {"name": "r²SCAN+rVV10, with Bader's analysis of the density", "program": "our DFT code", "known_error": "In our tests on over 100 crystals, our DFT code's and VASP's mean charges of an element differed by 0.01 e in the median, and by about 0.3 e at most, in perchlorates, where our DFT code's match a calculation with all the electrons."}, "notes": ["A Bader charge is not an oxidation state: in a salt it's usually smaller, and in an alloy it also counts how the atoms share the space.", "Our own script averages the atoms' charges, and gives any maximum of the density on a bond between two like atoms of a non-metal or metalloid to those atoms.", "The remaining notes are on the crystal's structure and ground state.", "The gap in r²SCAN+rVV10 is typically 20 to 30% too narrow, by our tests."], "structure": {"cell": {"a": 8.096, "b": 4.062, "c": 8.862, "beta": 97.19}, "sites": [["Na", "2e", 0.0929, 0.25, 0.3555], ["Na", "2e", 0.3504, 0.25, 0.9735], ["Na", "2e", 0.6176, 0.25, 0.3403], ["H", "2e", 0.6141, 0.25, 0.0951], ["Br", "2e", 0.6579, 0.25, 0.6811], ["Cl", "2e", 0.1377, 0.25, 0.6639]], "relaxed_in": "r²SCAN+rVV10", "starting_structure": "a calculated one from the Alexandria database"}, "values": {"mean_charges_e": {"Na": 0.86, "H": -0.8, "Br": -0.89, "Cl": -0.9}, "mean_basin_volumes_Å3": {"Na": 10.0, "H": 17.8, "Br": 45.4, "Cl": 36.8}}, "ground_state": {"method": "r²SCAN+rVV10", "program": "our DFT code", "energy_above_hull_meV_per_atom": 95, "magnetic_order": "none"}, "notes_on_the_results": {"notes": ["The basins leave out 10% of the cell, where the density is under 0.001 electrons per bohr³."]}, "run_times": {"this_property": ["Our DFT code, r²SCAN+rVV10 single point with Bader charges (12 atoms, 140 k-points): 5 s on 16 vCPUs (AMD EPYC)."]}}